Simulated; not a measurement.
{"material": "A free film of rutile (P4₂/mnm) TiO2 with (110) faces, 4 layers of cations thick, in a 2×1 cell, at its crystal's own lattice, with 2 × (O replaced by 2 F) on each face of the cell", "series": ["A free film of rutile (P4₂/mnm) TiO2 with (110) faces, 4 layers of cations thick, in a 2×1 cell, at its crystal's own lattice, with both faces ended alike. What changes is the ending.", "A free film of rutile (P4₂/mnm) TiO2 with (110) faces, 4 layers of cations thick, in a 2×1 cell, at its crystal's own lattice, with n × (O replaced by 2 F) on each face of the cell. What changes is the number n.", "A free film of a compound in the phase rutile (P4₂/mnm) with (110) faces, 4 layers of cations thick, in a 2×1 cell, at its crystal's own lattice, with 2 × (O replaced by 2 F) on each face of the cell. What changes is the compound."], "method": "Plane-wave PAW DFT in VASP 6.6.1, with static nuclei and a 600 eV cutoff, on a neutral periodic film of Ti16O28F8 with 14 Å of vacuum and a dipole correction. It was cut from the crystal's r²SCAN+rVV10 structure (indexed on a cell of 4.584, 4.584 and 2.951 Å at 90.0°, 90.0° and 90.0°), with a face of 5.901 × 6.483 Å at 90.0°. Energies are on a 2×1 k-mesh that is shifted off Γ. Levels are on a 2×2 one with Γ, which can miss a band's edge, and so are HSE06's energies, as differences from r²SCAN+rVV10's. One-shot HSE06 is HSE06's energy and levels on r²SCAN+rVV10's orbitals, without self-consistency. There is no vibrational energy, substrate or electrode. The learned potential PET-MAD, with an electrostatic term of ours, relaxed 901 arrangements of a face on 2 cuts of the crystal, with the inside held, and then 59 whole films. With its steps, r²SCAN+rVV10 relaxed 3 structures, and this is the lowest that keeps the phase. The others ended +0.09 and +0.16 eV from it. No larger cell was searched, and no other phase unless the film fell into it. Its cations were cut only as they can be in the face's smallest cell. Every atom was free, with no symmetry. The other functionals' values are single points on that structure and on its crystal's. By our own marks, a film keeps its phase if at most a twentieth of its middle layers' bonds break, as few are new, and as vectors they lie within 0.35 Å of the crystal's on average. A bond that moves by over 1.2 Å counts as broken.", "known_errors": ["We have no measured energy for this sort of ending.", "The crystals' ionisation energies in HSE06, one-shot or self-consistent, against 9 from photoemission on oxides and GaN: 7% off on average (our mark is 10%), and 3 are too large in size; the changes between them are 71% off (mark 50%), and 24 of 27 go the right way. This missed our marks.", "A search with twice the effort, from another seed, found a lower form, by over 0.02 J/m², in 3 of 34 films with an ending or moved ions that keep their phase. The largest gain was 0.09 J/m², or 8% of their mean surface energy.", "The records give the forms so found, but a film with no such start may have missed as much.", "In PBEsol, Quantum ESPRESSO's energies for each area differ from VASP's by 1.1% on average, in 82 of our bare films.", "On average over the 83 of our bare TiO2 films that had both, one-shot HSE06 differs from self-consistent HSE06 by 1.2% in the energy for each area, -0.04 eV (-0.4%) in the ionisation energy and +0.40 eV (+10.1%) in the gap.", "All these functionals put the anatase, brookite and α-PbO₂-type crystals under rutile, but calorimetry has the first two 27 and 7 meV per cation over it (Ranade et al., 2002), so comparisons of TiO2's phases are biased against rutile."], "thickness_at_the_crystal's_density_nm": 1.3, "r²SCAN+rVV10_phase": "Of the 60 bonds that its middle has as cut, it has broken 0, and it has made 0 new. As vectors they lie 0.12 Å from the crystal's. The coordination there is 5.8. So it keeps its phase.", "energies": {"about": "The film's energy over that of its crystal and the gases, for the area of its two faces, so it's their mean. The cell takes up 8 HF and gives off 4 H2O, as free molecules at 0 K.", "surface_energy_J_per_m2": {"r²SCAN+rVV10": -0.375, "r²SCAN": -0.534, "PBEsol": -0.461, "LDA": -0.433, "one-shot HSE06": -0.475}, "the_compound's_usual_phase": "rutile (P4₂/mnm)", "the_film's_energy_over_that_phase's_crystal_and_the_gases_meV_per_cation": {"r²SCAN+rVV10": -112.0, "r²SCAN": -159.4, "PBEsol": -137.5, "LDA": -129.3, "one-shot HSE06": -141.7}, "coverage": "5.23 × (O replaced by 2 F) per nm²", "energy_of_the_change_from_the_bare_film_eV": {"for": "each (O replaced by 2 F)", "r²SCAN+rVV10": -1.444, "r²SCAN": -1.35, "PBEsol": -1.175, "LDA": -1.437, "one-shot HSE06": -1.119, "methods_agree_on_the_sign": "yes"}}, "r²SCAN+rVV10_stress": {"about": "The film's stress beyond its crystal's, as the mean of its two faces. It's positive where a face would shrink, and x is along the cell's first axis.", "surface_stress_N_per_m": {"xx": 0.04, "yy": 2.19, "xy": 0.0}}, "levels_eV": {"the_top's_vacuum_over_the_bottom's": {"r²SCAN+rVV10": 0.0, "r²SCAN": 0.0, "PBEsol": 0.0, "LDA": 0.0}, "about_the_edges": "Against the vacuum beside each face. The film's own edges are its last filled and first empty levels, wherever in the film they lie. The crystal's edges are those of the bulk, placed by the mean potential at the middle layers' cations, so they leave out surface states and confinement.", "the_film's_own_edges": {"r²SCAN+rVV10": {"top": {"ionisation_energy": 9.03, "electron_affinity": 6.72}, "bottom": {"ionisation_energy": 9.03, "electron_affinity": 6.72}, "gap": 2.31}, "one-shot HSE06": {"top": {"ionisation_energy": 9.72, "electron_affinity": 5.8}, "bottom": {"ionisation_energy": 9.73, "electron_affinity": 5.8}, "gap": 3.92}}, "the_crystal's_edges": {"r²SCAN+rVV10": {"top": {"ionisation_energy": 8.84, "electron_affinity": 6.64}, "bottom": {"ionisation_energy": 8.84, "electron_affinity": 6.64}, "gap": 2.2}, "one-shot HSE06": {"top": {"ionisation_energy": 9.51, "electron_affinity": 5.71}, "bottom": {"ionisation_energy": 9.51, "electron_affinity": 5.71}, "gap": 3.81}}, "change_in_the_crystal's_ionisation_energy_from_the_bare_film_as_the_faces'_mean": {"r²SCAN+rVV10": 1.37, "one-shot HSE06": 1.36, "methods_agree_on_the_sign": "yes"}}, "r²SCAN+rVV10_structure": {"about": "Coordinations are Hoppe's effective ones, with their weighted bond lengths. An anion's charge is Bader's, with its hydrogens'. A face's anions are those down to 1.2 Å under its outer layer of cations.", "space_group_within_0.05_A": "Pmma", "its_cut_leaves_two_like_faces": true, "the_crystal": {"coordination": 6.0, "bond_A": 1.954, "bader_charge_e": 2.37, "anions": ["8 O on 3 cations at 1.95 Å, -1.19 e"]}, "layers_of_cations_from_the_top": {"coordination": [5.6, 5.8, 5.8, 5.6], "bond_A": [1.925, 1.948, 1.948, 1.925], "bader_charge_e": [2.39, 2.36, 2.36, 2.39]}, "spacings_between_them_A": [3.316, 3.232, 3.316], "their_changes_from_the_crystal's_percent": [2.3, -0.3, 2.3], "each_face's_anions_and_any_foreign_ones_inside": {"top": ["2 F on 1 cation at 1.75 Å, -0.56 e", "2 F on 2 cations at 1.98 Å, -0.69 e", "4 O on 3 cations at 1.96 Å, -1.18 e"], "bottom": ["2 F on 1 cation at 1.75 Å, -0.56 e", "2 F on 2 cations at 1.98 Å, -0.69 e", "4 O on 3 cations at 1.96 Å, -1.18 e"]}, "cell_A": [[5.901, 0.0, 0.0], [0.0, 6.483, 0.0], [0.0, 0.0, 27.7]], "fractional_positions": {"F": "0.9991 0.5005 0.7465; 0.4991 0.5005 0.7465; 0.9991 0.9982 0.7204; 0.4991 0.9982 0.7204; 0.4993 0.4975 0.2796; 0.9993 0.4975 0.2796; 0.9992 0.9956 0.2535; 0.4992 0.9956 0.2535", "Ti": "0.9990 0.4979 0.6835; 0.4990 0.4979 0.6835; 0.7492 0.9976 0.6725; 0.2492 0.9976 0.6725; 0.7488 0.4971 0.5631; 0.2488 0.4971 0.5631; 0.4987 0.9973 0.5536; 0.9987 0.9973 0.5536; 0.9990 0.4970 0.4464; 0.4990 0.4970 0.4464; 0.2492 0.9969 0.4369; 0.7492 0.9969 0.4369; 0.2494 0.4996 0.3275; 0.7494 0.4996 0.3275; 0.9996 0.9990 0.3165; 0.4996 0.9991 0.3165", "O": "0.7491 0.2998 0.6776; 0.2491 0.2998 0.6776; 0.7490 0.6975 0.6772; 0.2489 0.6975 0.6772; 0.9991 0.9988 0.6305; 0.4991 0.9988 0.6305; 0.9990 0.4974 0.6056; 0.4990 0.4974 0.6056; 0.2491 0.8024 0.5589; 0.7491 0.8024 0.5589; 0.2490 0.1928 0.5587; 0.7490 0.1928 0.5587; 0.9991 0.4977 0.5137; 0.4991 0.4977 0.5137; 0.9992 0.9971 0.4863; 0.4992 0.9971 0.4863; 0.2492 0.3020 0.4412; 0.7492 0.3020 0.4412; 0.2491 0.6924 0.4411; 0.7491 0.6924 0.4411; 0.4992 0.9975 0.3944; 0.9992 0.9975 0.3944; 0.4993 0.4972 0.3695; 0.9993 0.4972 0.3695; 0.2493 0.7984 0.3228; 0.7493 0.7984 0.3228; 0.2493 0.1960 0.3225; 0.7493 0.1961 0.3225"}}, "run_times": ["a crystal's r²SCAN+rVV10 relaxation in VASP, with steps from PET-MAD, 2 runs (6 atoms): 218 to 370 s each on 8 vCPUs (AMD EPYC, Intel Xeon).", "a search of the faces with the learned potential PET-MAD, 6 runs (24 to 52 atoms): 127 to 359 s each on 16 vCPUs (AMD EPYC, Intel Xeon).", "a film's r²SCAN+rVV10 relaxation in VASP, with steps from PET-MAD (24 atoms): 396 s on 8 vCPUs (Intel Xeon).", "a film's r²SCAN+rVV10 relaxation in VASP, with steps from PET-MAD, 3 runs (52 atoms): 1,844 to 1,959 s each on 16 vCPUs (AMD EPYC).", "relaxations with the learned potential PET-MAD, 2 runs (52 atoms): 26 to 35 s each on 8 vCPUs (AMD EPYC).", "a film's single points in VASP, in r²SCAN+rVV10, r²SCAN, PBEsol and the LDA, with Bader's charges by critic2 (52 atoms): 919 s on 16 vCPUs (AMD EPYC).", "a film's one-shot HSE06 single point in VASP, after one in r²SCAN+rVV10, 2 runs (24 to 52 atoms): 349 to 1,136 s each on 16 vCPUs (AMD EPYC).", "a crystal's single points in VASP, in r²SCAN+rVV10, r²SCAN, PBEsol and the LDA, with Bader's charges by critic2, 3 runs (6 to 12 atoms): 115 to 170 s each on 8 vCPUs (AMD EPYC).", "a crystal's one-shot HSE06 single point in VASP, after one in r²SCAN+rVV10, 3 runs (6 to 12 atoms): 105 to 351 s each on 8 vCPUs (AMD EPYC).", "a film's single points in VASP, in r²SCAN+rVV10, r²SCAN, PBEsol and the LDA, with Bader's charges by critic2 (24 atoms): 628 s on 8 vCPUs (AMD EPYC).", "a film's HSE06 single point in VASP, after one in r²SCAN+rVV10 (24 atoms): 3,894 s on 16 vCPUs (AMD EPYC).", "a crystal's HSE06 single point in VASP, after one in r²SCAN+rVV10 (6 atoms): 1,236 s on 16 vCPUs (AMD EPYC).", "a crystal's r²SCAN+rVV10 relaxation in VASP, with steps from PET-MAD, 2 runs (12 to 24 atoms): 394 to 976 s each on 16 vCPUs (AMD EPYC, Intel Xeon).", "a molecule's r²SCAN+rVV10 relaxation in VASP, and its single points in the other functionals, 2 runs (2 to 3 atoms): 457 to 496 s each on 16 vCPUs (AMD EPYC)."]}